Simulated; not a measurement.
{"formula": "Mn3O4F2", "space_group": "C2/m", "property": "Bader charges", "method": {"name": "r²SCAN+U (U = 1.7 eV on Mn), with Bader's analysis of the density", "program": "our DFT code", "known_error": "In our tests on over 100 crystals, our DFT code's and VASP's mean charges of an element differed by 0.01 e in the median, and by about 0.3 e at most, in perchlorates, where our DFT code's match a calculation with all the electrons."}, "notes": ["Sites are numbered by element in the order of the structure's list, and are given only where an element's atoms differ by 0.05 e or more.", "A Bader charge is not an oxidation state: in a salt it's usually smaller, and in an alloy it also counts how the atoms share the space.", "Our own script averages the atoms' charges, and gives any maximum of the density on a bond between two like atoms of a non-metal or metalloid to those atoms.", "The remaining notes are on the crystal's structure and ground state.", "In our tests on oxides, the gap in r²SCAN with a U missed measured ones by 0.5 eV on average, and was about as often too wide as too narrow.", "r²SCAN+U can choose the wrong magnetic order, or give one to a crystal that really has none."], "structure": {"cell": {"a": 6.67, "b": 6.202, "c": 8.919, "beta": 90.74}, "sites": [["Mn", "2a", 0, 0, 0], ["Mn", "2d", 0, 0.5, 0.5], ["Mn", "4i", 0.0091, 0, 0.6762], ["Mn", "4i", 0.4765, 0, 0.8341], ["O", "4g", 0, 0.3073, 0], ["O", "4i", 0.1905, 0, 0.8386], ["O", "8j", 0.0134, 0.3054, 0.3296], ["F", "4i", 0.1862, 0, 0.4866], ["F", "4i", 0.2314, 0, 0.1672]], "relaxed_in": "r²SCAN+U (U = 1.7 eV on Mn)", "starting_structure": "a calculated one from the Materials Project"}, "values": {"mean_charges_e": {"Mn": 1.97, "O": -1.1, "F": -0.76}, "charges_of_unlike_sites_e": {"Mn1": 1.91, "Mn2": 1.91, "Mn3": 1.93, "Mn4": 2.07}, "mean_basin_volumes_Å3": {"Mn": 7.4, "O": 11.9, "F": 11.2}}, "ground_state": {"method": "r²SCAN+U", "program": "our DFT code", "energy_above_hull_meV_per_atom": 40, "magnetic_order": "ferrimagnetic"}, "run_times": {"this_property": ["Our DFT code, r²SCAN+U single point with Bader charges (18 atoms, 240 k-points, spin-polarised): 52 s on 16 vCPUs (Intel Xeon)."]}}